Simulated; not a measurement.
{"formula": "Ca4GaBi", "space_group": "C2/c", "property": "electric field gradients and quadrupole couplings", "method": {"name": "r²SCAN", "program": "dft", "known_error": "In our tests on 74 crystals, none a known magnet or with a U, 83 quadrupole couplings lay typically 10% from the measured ones, but small ones can be far off, and in four salts with nearly degenerate d orbitals Fe's Mössbauer splittings were mostly 1.6 to 3 times too large."}, "notes": ["The gradients are for atoms at rest. Vzz is the tensor's principal value of largest size. A coupling is the size of eQVzz/h, for the isotope's tabulated quadrupole moment Q (Stone, IAEA, INDC(NDS)-0833, 2021, and for Bi arXiv:2503.19488). A site's number counts its element's sites in the structure's order. The gradients are calculated with harder PAW data than usual, which can change the gradients at elements other than Bi by about a tenth.", "Spin–orbit coupling is left out, which can move the gradients at and beside Bi. In our tests it moved some heavy elements' by next to nothing, and Bi's in Bi₂Se₃ by over half.", "The gradients are those of the magnetic state, whose order, uneven filling of the orbitals or slight distortion can give a site a gradient or an asymmetry that the structure's symmetry forbids. Where it makes a site's atoms differ, the largest is given. An NQR line leaves out the hyperfine field of that order, which would split it."], "caution": "Some of these results are doubtful; see the notes after them.", "structure": {"cell": {"a": 9.75, "b": 14.113, "c": 6.686, "beta": 120.11}, "sites": [["Ca", "8f", 0.117, 0.1728, 0.0881], ["Ca", "8f", 0.2103, 0.4373, 0.2915], ["Ga", "4e", 0, 0.0008, 0.25], ["Bi", "4e", 0, 0.6349, 0.25]], "relaxed_in": "r²SCAN", "starting_structure": "a calculated one from the Alexandria database"}, "values": {"sites": {"Ca1": {"Vzz_1e21_V_per_m2": -1.66, "asymmetry": 0.99, "isotope": "43Ca", "quadrupole_coupling_size_MHz": 1.64, "highest_NQR_line_MHz": 0.314}, "Ca2": {"Vzz_1e21_V_per_m2": -2.65, "asymmetry": 0.68, "isotope": "43Ca", "quadrupole_coupling_size_MHz": 2.62, "highest_NQR_line_MHz": 0.534}, "Ga": {"Vzz_1e21_V_per_m2": 10.1, "asymmetry": 0.29, "isotope": "69Ga", "quadrupole_coupling_size_MHz": 41.9, "highest_NQR_line_MHz": 21.3}, "Bi": {"Vzz_1e21_V_per_m2": 17.5, "asymmetry": 0.5, "Vzz_axis": "at 60° to its shortest bond (to Ca)", "isotope": "209Bi", "quadrupole_coupling_size_MHz": 178, "highest_NQR_line_MHz": 29.1}}}, "ground_state": {"method": "r²SCAN", "program": "dft", "energy_above_hull_meV_per_atom": 56, "magnetic_order": "ferromagnetic", "kind_of_order_is_decided_in_this_method": false}, "notes_on_the_results": {"notes": ["By Löwdin's projections, Bi's p orbital along the axis of Vzz holds 1.39 electrons, and the two across it 1.42 each on average. These counts move charge from anions to cations, so they compare only between sites with like neighbours, and to about 0.03 electron. In our tests an imbalance of under 0.2 electron followed the gradient poorly.", "At Ca1, Ca2 and Ga, a coarser mesh of k-points may change the gradient by up to a quarter, or by 0.04 × 10²¹ V/m² where it is small.", "Where the asymmetry is near 1, Vzz's sign and axis say little.", "The remaining notes are on the crystal's structure and ground state.", "The magnetic order is undecided, since a rougher run with opposed spins, which are slight within the atomic spheres, ended near or below parallel spins and wasn't followed up. DFT often gives a metal weak moments that the real one lacks, so this one's may not be real."]}, "run_times": {"this_property": ["r²SCAN single point with electric field gradients, 2 runs (12 atoms, spin-polarised, 800 eV cutoff): 2.4 min (240 k-points) and 5.9 min (480 k-points) on 16 vCPUs (AMD EPYC).", "r²SCAN single point (12 atoms, 240 k-points, spin-polarised): 81 s on 16 vCPUs (AMD EPYC).", "Together these used 2.6 vCPU-hours."]}}